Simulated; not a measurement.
{"formula": "KNbOBr2Cl2", "space_group": "C2", "property": "band gap", "method": {"name": "HSE06, without phonons or spin–orbit coupling, but for the values that name the coupling", "program": "dft", "known_error": "In our tests on 25 oxides of early transition metals to which it gave 2 to 4 eV, HSE06 missed the measured gap, mostly an edge of absorption, by 0.4 eV on average, and was usually too wide."}, "notes": ["The change that spin–orbit coupling makes to the gap is from HSE06 made self-consistent with it.", "Coordinates of k are in the reciprocal axes of the conventional cell."], "values": {"band_gap_eV": 2.97, "gap_type": "direct", "valence_top_at": "Γ", "conduction_bottom_at": "Γ", "least_direct_gap_eV": 2.97, "band_gap_with_spin_orbit_eV": 2.83, "valence_top_with_spin_orbit_at": "near k = (0.08, 0, 0)", "conduction_bottom_with_spin_orbit_at": "near k = (0.08, 0, 0)", "least_direct_gap_with_spin_orbit_eV": 2.83}, "structure": {"cell": {"a": 12.836, "b": 3.995, "c": 7.286, "beta": 104.86}, "sites": [["K", "2a", 0, 0, 0], ["Nb", "2b", 0, 0.4383, 0.5], ["O", "2b", 0, 0.9973, 0.5], ["Br", "4c", 0.1475, 0.5066, 0.3265], ["Cl", "4c", 0.1326, 0.5045, 0.798]], "relaxed_in": "r²SCAN+rVV10", "starting_structure": "a calculated one from the Open Quantum Materials Database"}, "ground_state": {"method": "r²SCAN+rVV10", "program": "dft", "energy_above_hull_meV_per_atom": 5, "band_gap_eV": 2.21, "magnetic_order": "none"}, "run_times": {"this_property": ["HSE06 single point with band energies (7 atoms, 64 k-points, bands at 5 k-points): 19 s on 16 vCPUs (Intel Xeon).", "r²SCAN+SOC single point with band energies (7 atoms, 36 k-points, with a search for the band edges over many further k-points): 13 s on 16 vCPUs (Intel Xeon).", "HSE06+SOC single point with band energies (7 atoms, 64 k-points, bands at 2 k-points): 76 s on 16 vCPUs (AMD EPYC).", "r²SCAN single point, 2 runs (7 atoms): 11 s (60 k-points) and 12 s (225 k-points) on 4 vCPUs.", "r²SCAN single point with band energies, 2 runs (7 atoms, 60 k-points): 6 s (bands at 5 k-points) and 32 s (bands at 86 k-points) on 4 vCPUs (Intel Xeon).", "Together these used 33 vCPU-minutes."]}}